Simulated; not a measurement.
{"formula": "Ba3Ag3Au2", "space_group": "Cmcm", "property": "electric field gradients and quadrupole couplings", "method": {"name": "r²SCAN", "program": "dft", "known_error": "These runs use's own PAW data, which differ from the ground state's."}, "notes": ["The gradients are for atoms at rest. Vzz is the tensor's principal value of largest size. A coupling is the size of eQVzz/h, for the isotope's tabulated quadrupole moment Q (Stone, IAEA, INDC(NDS)-0833, 2021). A site's number counts its element's sites in the structure's order.", "Spin–orbit coupling is left out, which can move the gradients at and beside Au. In our tests it moved some heavy elements' by next to nothing, and Bi's in Bi₂Se₃ by over half."], "caution": "Some of these results are doubtful; see the notes after them.", "structure": {"cell": {"a": 4.779, "b": 11.993, "c": 17.289}, "sites": [["Ba", "4c", 0, 0.1027, 0.25], ["Ba", "8f", 0, 0.374, 0.0899], ["Ag", "4c", 0, 0.81, 0.25], ["Ag", "8f", 0, 0.087, 0.0519], ["Au", "8f", 0, 0.3305, 0.6155]], "relaxed_in": "r²SCAN", "starting_structure": "a calculated one from the Alexandria database"}, "values": {"sites": {"Ba1": {"Vzz_1e21_V_per_m2": 5.12, "asymmetry": 0.65, "isotope": "137Ba", "quadrupole_coupling_size_MHz": 29.2, "highest_NQR_line_MHz": 15.6}, "Ba2": {"Vzz_1e21_V_per_m2": 2.74, "asymmetry": 0.62, "isotope": "137Ba", "quadrupole_coupling_size_MHz": 15.6, "highest_NQR_line_MHz": 8.29}, "Ag1": {"Vzz_1e21_V_per_m2": -6.72, "asymmetry": 0.65}, "Ag2": {"Vzz_1e21_V_per_m2": 10.1, "asymmetry": 0.05}, "Au": {"Vzz_1e21_V_per_m2": 22.9, "asymmetry": 0.16, "Vzz_axis": "at 89° to its shortest bond (to Ag)", "isotope": "197Au", "quadrupole_coupling_size_MHz": 302, "highest_NQR_line_MHz": 152}}}, "ground_state": {"method": "r²SCAN", "program": "dft", "energy_above_hull_meV_per_atom": 16, "magnetic_order": "none"}, "notes_on_the_results": {"notes": ["By Löwdin's projections in the DFT code, Au's d orbitals hold 9.75 electrons, and dxy + dx²−y² − (dxz + dyz)/2 − dz² is 0.00, with z along the axis of Vzz. These counts move charge from anions to cations, so they compare only between sites with like neighbours, and to about 0.03 electron. A positive imbalance makes Vzz more positive, but uneven p orbitals, which aren't counted, often outweigh it.", "The gradient at Au is less sure than the known error says. Those of linear gold(I) were 11 to 38% too small, and those of square-planar gold(III) up to 1.9 mm/s off, most of all where the measured one is near zero.", "At Ba1, Ba2, Ag1 and Ag2, a coarser mesh of k-points may change the gradient by up to a quarter, or by 0.04 × 10²¹ V/m² where it is small."]}, "run_times": {"this_property": ["r²SCAN single point with electric field gradients (16 atoms, 480 k-points): 87 s on 16 vCPUs (Intel Xeon).", "r²SCAN single point with electric field gradients on a coarser k-mesh as a check (16 atoms, 216 k-points): 44 s on 4 vCPUs (Intel Xeon).", "r²SCAN single point (16 atoms, 216 k-points): 45 s on 16 vCPUs (Intel Xeon).", "Together these used 38 vCPU-minutes."]}}